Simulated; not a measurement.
{"formula": "Mg2MnTaO6", "space_group": "P2_1/m", "property": "band gap", "method": {"name": "HSE06, without phonons or spin–orbit coupling, but for the values that name the coupling", "program": "dft", "known_error": "In our tests on 44 magnetic insulators of 3d metals, HSE06 missed the measured gap, mostly an edge of absorption, by 0.7 eV on average, and was usually too wide."}, "notes": ["Whether the gap is direct is judged in the zone of the magnetic cell, which is twice as large as the crystal's primitive cell and folds its bands.", "That is with the moments along c, and is only an estimate, since a magnet's band edges may be other states in the two methods.", "The remaining notes are on the crystal's structure and ground state.", "r²SCAN+U can choose the wrong magnetic order, or give one to a crystal that really has none."], "values": {"band_gap_eV": 2.35, "gap_type": "indirect, but nearly direct", "least_direct_gap_eV": 2.36, "band_gap_with_spin_orbit_eV": 2.35, "sizes_of_the_largest_moments_within_atomic_spheres_μB": {"Mn": 3.35}}, "structure": {"cell": {"a": 5.17, "b": 7.435, "c": 5.439, "beta": 94.69}, "sites": [["Mg", "2e", 0.0004, 0.25, 0.5641], ["Mg", "2e", 0.5192, 0.25, 0.0519], ["Mn", "2a", 0, 0, 0], ["Ta", "2d", 0.5, 0, 0.5], ["O", "2e", 0.1286, 0.25, 0.9337], ["O", "2e", 0.362, 0.25, 0.4446], ["O", "4f", 0.1967, 0.5707, 0.666], ["O", "4f", 0.3229, 0.564, 0.176]], "relaxed_in": "r²SCAN+U (U = 1.7 eV on Mn)", "starting_structure": "a calculated one from the Alexandria database"}, "ground_state": {"method": "r²SCAN+U", "program": "dft", "energy_above_hull_meV_per_atom": 103, "band_gap_eV": 0.97, "band_gap_with_spin_orbit_eV": 0.97, "magnetic_order": "antiferromagnetic"}, "notes_on_the_results": {"notes": ["Spin–orbit coupling doesn't change the gap in r²SCAN+U on this structure, and so is taken not to change HSE06's."]}, "run_times": {"this_property": ["HSE06 single point with band energies (40 atoms, 16 k-points, bands at 4 k-points, spin-polarised): 2.9 min on 16 vCPUs (Intel Xeon)."]}}